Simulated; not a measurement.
{"formula": "CsTeF6", "space_group": "R-3m", "property": "band gap", "method": {"name": "HSE06, without phonons or spin–orbit coupling, but for the values that name the coupling", "program": "dft", "known_error": "We have no test on such magnets, and in our tests on 44 magnetic insulators of 3d metals HSE06 missed the measured gap by 0.7 eV on average."}, "notes": ["Whether the gap is direct is judged in the zone of the magnetic cell, which is twice as large as the crystal's primitive cell and folds its bands.", "That is with the moments along c, and is only an estimate, since a magnet's band edges may be other states in the two methods.", "The remaining notes are on the crystal's structure and ground state.", "r²SCAN can choose the wrong magnetic order, or give one to a crystal that really has none."], "caution": "The crystal's structure or ground state is in some doubt; see the notes after the results.", "values": {"band_gap_eV": 1.61, "gap_type": "indirect", "least_direct_gap_eV": 1.81, "band_gap_with_spin_orbit_eV": 1.61, "sizes_of_the_largest_moments_within_atomic_spheres_μB": {"Te": 0.15, "F": 0.12}}, "structure": {"cell": {"a": 8.132, "c": 8.183}, "sites": [["Cs", "3a", 0, 0, 0], ["Te", "3b", 0, 0, 0.5], ["F", "18h", 0.1121, 0.8879, 0.6419]], "relaxed_in": "r²SCAN", "starting_structure": "a calculated one from the Alexandria database"}, "ground_state": {"method": "r²SCAN", "program": "dft", "energy_above_hull_meV_per_atom": 70, "band_gap_eV": 0.68, "band_gap_with_spin_orbit_eV": 0.68, "magnetic_order": "antiferromagnetic"}, "notes_on_the_results": {"notes": ["Spin–orbit coupling doesn't change the gap in r²SCAN on this structure, and so is taken not to change HSE06's.", "The remaining notes are on the crystal's structure and ground state.", "Each spin is spread over several atoms or lies between them. The spin density's absolute value adds up to 1.09 μB per formula unit, and the moments within atomic spheres, without their signs, to 0.83. The state that counts as parallel spins has a net moment of 1.00 μB per formula unit.", "By the formula's charges, its Te has a partly filled s shell, so in the real crystal those ions may split into two valences, and have no moments. In our tests the lowest forms of BaBiO₃, SrBiO₃ and BiO₂ had two Bi sites and no moments."]}, "run_times": {"this_property": ["HSE06 single point with band energies (16 atoms, 3×3×3 k-mesh, bands at 4 k-points, spin-polarised): 42 s on 16 vCPUs (Intel Xeon)."]}}